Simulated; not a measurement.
{"formula": "Sr2AlSiP", "space_group": "P2_1/m", "property": "Seebeck coefficient against doping and temperature", "of": {"carriers": "holes"}, "method": {"name": "Boltzmann equation at a constant relaxation time, on HSE06's bands with spin–orbit coupling, as our own script fitted them to its levels and r²SCAN's", "program": "The DFT code and BoltzTraP2 26.3.1", "known_error": "In our tests on 16 doped crystals with gaps under 1 eV in r²SCAN, it missed 66 measured coefficients by 20 μV/K in the median, and nine in ten by under 70. Our checks add no k-points between the lines that a note describes, so a value can occasionally be off by several times what they show, above all where many bands cross near an edge, as in a supercell."}, "notes": ["Each mass is that of one parabolic band with as many holes and the same conductivity or Seebeck coefficient. Those are of the holes alone, and count the undoped crystal's own among them.", "While one sign of carrier conducts, the coefficient depends on how the relaxation time changes with energy, and not on its length. The second set of values has scattering in proportion to the density of states, which in doped crystals missed measurements by more, nearly always falling short, and sometimes had the wrong sign.", "The highest power factor is sought among the dopings of 10¹⁷ to 10²¹ per cm³ that give the coefficient the carriers' own sign, and leave the Fermi level within 0.5 eV of the gap.", "Doping only moves the Fermi level in the static crystal's bands, which is crude at 10²¹ per cm³. Phonon drag and polarons are left out, and whether the crystal can be so doped or so heated isn't calculated."], "caution": "Some of these results are doubtful; see the notes after them.", "structure": {"cell": {"a": 7.519, "b": 4.224, "c": 9.289, "beta": 107.19}, "sites": [["Sr", "2e", 0.1755, 0.25, 0.401], ["Sr", "2e", 0.2292, 0.25, 0.9617], ["Al", "2e", 0.507, 0.25, 0.7311], ["Si", "2e", 0.6772, 0.25, 0.3025], ["P", "2e", 0.8231, 0.25, 0.8237]], "relaxed_in": "r²SCAN+rVV10", "starting_structure": "a calculated one from the Alexandria database"}, "values": {"net_doping_per_cm3": [1e+18, 1e+19, 1e+20, 1e+21], "seebeck_coefficient_microvolt_per_K": {"300 K": [417, 226, 82, 18], "600 K": [512, 320, 146, 44], "900 K": [253, 368, 196, 73]}, "seebeck_coefficient_with_scattering_by_density_of_states_microvolt_per_K": {"300 K": [364, 175, 39, -51], "600 K": [451, 257, 87, -40], "900 K": [381, 307, 128, -19]}, "seebeck_coefficient_by_axis_microvolt_per_K": {"best conducting": {"300 K": [417, 226, 84, 9], "600 K": [515, 322, 147, 32], "900 K": [321, 371, 194, 59]}, "second": {"300 K": [417, 226, 81, 26], "600 K": [508, 318, 143, 61], "900 K": [48, 363, 195, 92]}, "third": {"300 K": [406, 214, 61, 147], "600 K": [473, 296, 121, 178], "900 K": [-27, 325, 220, 195]}}, "conductivity_over_relaxation_time_1e18_per_ohm_m_s": {"300 K": [0.091, 0.89, 7.9, 38], "600 K": [0.081, 0.8, 7.3, 37], "900 K": [0.16, 0.69, 6.2, 33]}, "conductivity_over_relaxation_time_by_axis_1e18_per_ohm_m_s": {"best conducting": {"300 K": [0.22, 2.2, 20, 98], "600 K": [0.2, 2.0, 18, 91], "900 K": [0.38, 1.7, 16, 79]}, "second": {"300 K": [0.034, 0.34, 3.0, 12], "600 K": [0.031, 0.3, 2.7, 13], "900 K": [0.071, 0.26, 2.3, 12]}, "third": {"300 K": [0.015, 0.14, 1.1, 5.7], "600 K": [0.011, 0.11, 0.87, 6.7], "900 K": [0.039, 0.094, 0.77, 6.8]}}, "undoped_seebeck_coefficient_microvolt_per_K": {"600 K": 139, "900 K": 90}, "undoped_seebeck_coefficient_with_scattering_by_density_of_states_microvolt_per_K": {"600 K": 508, "900 K": 339}, "undoped_seebeck_coefficient_by_axis_microvolt_per_K": {"best conducting": {"600 K": 297, "900 K": 187}, "second": {"600 K": -362, "900 K": -243}, "third": {"600 K": -50, "900 K": -47}}, "undoped_conductivity_over_relaxation_time_1e18_per_ohm_m_s": {"600 K": 0.0075, "900 K": 0.14}, "undoped_conductivity_over_relaxation_time_by_axis_1e18_per_ohm_m_s": {"best conducting": {"600 K": 0.016, "900 K": 0.3}, "second": {"600 K": 0.0043, "900 K": 0.073}, "third": {"600 K": 0.0022, "900 K": 0.039}}, "undoped_carriers_of_each_sign_per_cm3": {"600 K": 5.8e+16, "900 K": 1.3e+18}, "fermi_level_below_the_valence_band_top_eV": {"300 K": [-0.06, 0.01, 0.13, 0.43], "600 K": [-0.18, -0.06, 0.1, 0.4], "900 K": [-0.28, -0.15, 0.06, 0.35]}, "conductivity_mass_in_electron_masses": {"300 K": [0.31, 0.32, 0.36, 0.73], "600 K": [0.35, 0.35, 0.39, 0.76], "900 K": [0.41, 0.42, 0.46, 0.86]}, "seebeck_mass_in_electron_masses": {"300 K": [0.55, 0.56, 0.62, 0.59], "600 K": [0.59, 0.6, 0.63, 0.74], "900 K": [0.64, 0.64, 0.66, 0.83]}, "highest_power_factor_over_relaxation_time_1e10_W_per_m_K2_s": {"300 K": 5.6, "600 K": 15, "900 K": 25}, "doping_at_that_power_factor_per_cm3": {"300 K": 4e+19, "600 K": 1e+20, "900 K": 2e+20}, "seebeck_coefficient_at_that_power_factor_microvolt_per_K": {"300 K": 126, "600 K": 141, "900 K": 156}, "gap_of_these_bands_eV": 0.73}, "ground_state": {"method": "r²SCAN+rVV10", "program": "dft", "energy_above_hull_meV_per_atom": 78, "magnetic_order": "none"}, "notes_on_the_results": {"notes": ["The bands are r²SCAN's, corrected by a fit to HSE06's own levels at 45 k-points. Near the edges the fit misses a point that is left out of it by about 3 meV, on average.", "The bands have a gap of 0.73 eV, against a gap of 0.45 eV in r²SCAN with spin–orbit coupling.", "Within 0.3 eV of their top, the valence bands have maxima at Γ (one valley).", "The sums count the calculated bands' states within 1.2 eV of the band edges, with BoltzTraP2's limit on the Fermi function's argument (fd._FD_XMAX) set to 60. For the second set, our script finds the mean squared velocity at each energy in bins of 0.005 meV, on up to eight randomly shifted k-meshes.", "BoltzTraP2 interpolated the bands from 1,529 k-points that symmetry leaves distinct, and misses further points near the edges by about 2 meV. The crystal's lattice planes lie up to 8.9 Å apart, so each k-point near a band edge was put on a line of 12 across the zone, at right angles to those planes. As a check, the sums were repeated with lines of half as many, and with a Fourier series that is smoother from one line to the next, each time with other random shifts. That changes the given tables of Seebeck coefficients and conductivities by 3% or less, with a coefficient's size taken as at least 86 μV/K and at most 500.", "The undoped crystal's own electrons and holes change the coefficient by 10 μV/K or more up to 10¹⁹ per cm³ at 900 K, and the second set's often at heavier doping and lower temperature too. Those values hang on the gap, and on giving electrons and holes the same relaxation time.", "The undoped values hang on the gap, and the coefficient above all on the assumption that electrons and holes have the same relaxation time. At 600 K they hold only for a perfect crystal, since a real one's defects can outnumber so few carriers. At 300 K so few carriers cross the gap that they aren't given.", "The values without an axis are for grains of all orientations side by side. In so low a symmetry the axes are the conductivity's principal ones, which are found anew at each doping and temperature. It can conduct under 5% as well along the third as it does at best, so the coefficient there is of little use, and a few carriers of the other sign can set it.", "The remaining notes are on the crystal's structure and ground state.", "In r²SCAN+rVV10, a gap as narrow as this crystal's is often half the real one, or less."]}, "run_times": {"this_property": ["r²SCAN single point, 2 runs (10 atoms): 7 s (36 k-points) and 14 s (144 k-points) on 4 vCPUs (AMD EPYC).", "r²SCAN single point with band energies (10 atoms, 84 k-points, bands at 142 k-points): 9 s on 16 vCPUs (AMD EPYC).", "r²SCAN single point with band energies, 3 runs (10 atoms, 84 k-points): from 13 s (bands at 15 k-points) to 14 s (bands at 30 k-points) on 4 vCPUs (AMD EPYC), summing to 41 s.", "r²SCAN+SOC single point with band energies, 7 runs (10 atoms, 72 k-points): from 11 s (bands at 12 k-points) to 62 s (bands at 186 k-points) on 16 vCPUs, summing to 3.6 min.", "Gaussian-process model of a hybrid's correction to the bands, 3 runs: 3 to 4 s each on 4 vCPUs (Intel Xeon), summing to 10 s.", "HSE06+SOC single point with band energies, 2 runs (10 atoms, 30 k-points, light settings): 84 s (bands at 18 k-points) and 4.2 min (bands at 15 k-points) on 16 vCPUs (Intel Xeon).", "r²SCAN+SOC single point with band energies, 5 runs (10 atoms, 72 k-points): from 40 s to 7.4 min (both of those: bands at 199 k-points) on 16 vCPUs (Intel Xeon), summing to 11 min.", "BoltzTraP2, band interpolation and Boltzmann transport, 3 runs (10 atoms, 9 bands): from 28 s (1,529 irreducible k-points) to 43 s (1,243 irreducible k-points) on 4 vCPUs (AMD EPYC), summing to 1.9 min.", "BoltzTraP2, band interpolation and search for valleys (10 atoms, 9 bands, 539 irreducible k-points): 15 s on 4 vCPUs (AMD EPYC).", "Together these used 5.8 vCPU-hours."]}}